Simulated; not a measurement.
{"formula": "NdPt", "space_group": "Pnma", "property": "optical response and colour of a metal", "method": {"name": "r²SCAN", "program": "our DFT code", "known_error": "In our tests on 21 metals, its reflectance near 633 nm missed the measured one by 4 percentage points in the median, but by 19 to 28 in copper, TiN and AuAl₂, and in an earlier test by 38 in VN."}, "notes": ["The spectrum is that of independent particles, without local fields or spin–orbit coupling. The free electrons' damping isn't calculated, but taken as 0.1 eV. The transitions between bands are smeared by 0.1 eV, and their lifetimes, which would smooth peaks and dips, are left out.", "A reflectance is a flat surface's at normal incidence, and the colour is that of its mirror reflection in daylight. They and ε are means over polarisations. The film is free-standing and has that mean ε, and the sunlight is AM1.5G. The sphere is far smaller than the wavelength, and a value for a range is a mean over photon energy. The dip is the lowest clear local minimum from 390 to 750 nm, and its place is only rough.", "The 4f electrons of Nd are held in the core, so every transition from or to them is missing.", "The lowest plasmon is taken as the first energy at which ε₁ rises through zero with an ε₂ under 2, or under 5 if that zero is sharp. The strongest peak of energy loss can lie far higher. Over 8 eV ε₁ often grazes zero, so the plasmon can be many eV wide, and another zero could have counted. Its energy hasn't been tested against measurement.", "The remaining notes are on the crystal's structure and ground state.", "Nd is calculated as trivalent, with its 4f electrons held in the core, so their moment and levels are left out. Its PAW file is pslibrary's, regenerated with an added f projector that was set by agreement with VASP.", "The ground state's values with spin–orbit coupling are our DFT code's without it, plus the changes that VASP finds in r²SCAN, since our DFT code can't add it with our PAW files that hold 4f electrons in the core."], "structure": {"cell": {"a": 7.36, "b": 4.58, "c": 5.708}, "sites": [["Nd", "4c", 0.1828, 0.25, 0.1392], ["Pt", "4c", 0.0444, 0.25, 0.6527]], "relaxed_in": "r²SCAN", "starting_structure": "a calculated one from the Materials Project"}, "values": {"unscreened_plasma_energy_of_free_electrons_eV": 3.81, "least_unscreened_plasma_energy_over_polarisations_eV": 3.08, "polarisation_of_plasmon_and_onset": "along b", "lowest_plasmon_eV": 11.83, "interband_onset_eV": null, "reflectance_percent": {"450 nm": 50, "550 nm": 45, "633 nm": 42, "650 nm": 42}, "permittivity_at_633_nm": {"ε1": 5.7, "ε2": 13}, "dip_in_reflectance": {"wavelength_nm": 660, "reflectance_percent": 41}, "interband_ε2": {"0.5 eV": 47, "0.75 eV": 41, "1 eV": 34, "1.25 eV": 22, "1.5 eV": 14, "2 eV": 13, "3 eV": 14, "5 eV": 7.4}, "colour_CIELAB": {"L*": 73, "a*": -1, "b*": -6, "C*": 6}, "sunlight_absorbed_by_an_opaque_piece_percent": 46, "daylight_through_a_10_nm_film_percent": 28, "width_of_hyperbolic_range_eV": 0.0, "absorption_of_a_small_sphere_in_water_um2_per_um3": {"400 to 700 nm": 14, "700 to 1350 nm": 7.8}, "mean_interband_ε2_from_800_to_2500_nm": 31}, "ground_state": {"method": "r²SCAN", "program": "our DFT code", "energy_above_hull_meV_per_atom": 0, "magnetic_order_without_4f_moments": "none"}, "notes_on_the_results": {"notes": ["The free electrons' plasma energy is 3.81 eV (4.0 along a, 4.3 along b and 3.1 along c). The plasmon is given for light polarised along b, where the crystal conducts best. That polarisation's ε₁ first rises through zero at 1.64 eV, but with an ε₂ of 13 that is too damped to count as a plasmon. The lowest zero that is sharp, or has little loss, is the plasmon at 11.83 eV.", "Up to 8 eV, the mean ε₂ of the transitions between bands has a local peak of 19 at 2.6 eV. For light polarised along b, the ε₂ of the transitions between bands is already over 1 at 0.3 eV, the lowest energy that is looked at, so no onset is given. A clear window, in which it stays under 1 just above the plasmon, is looked for only where the plasmon lies under 5 eV.", "At 633 nm, depending on the polarisation, it reflects 46% along a, 39% along b and 41% along c, a contrast of 7 points.", "Between 0.5 and 5 eV, a small sphere of it in water absorbs with its most prominent peak at 1.59 eV, where its cross-section for each volume is 13 μm² per μm³ and ε is −0.32 + 9.9i for the polarisation that absorbs most. By 5 eV that cross-section has risen further, to 69. The sphere's plasmon needs ε₁ near −3.5 and a small ε₂.", "From 2.96 eV to 3.96 eV, ε₁ is negative for one polarisation and positive for another, and that is the widest of several such stretches. But to count as hyperbolic it has to be larger in size than ε₂ in both, and no such range is 0.05 eV wide. Within that stretch it comes nearest at 3.28 eV, where ε is −1.3 + 11i along a, 0.60 + 14i along b and 1.3 + 14i along c."]}, "run_times": {"this_property": ["Our DFT code, r²SCAN single point with independent-particle optics (8 atoms, 320 k-points, 94 empty bands): 19 min on 4 vCPUs (AMD EPYC)."]}}